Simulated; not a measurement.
{"formula": "Y5Au2Sb", "space_group": "I4/mcm", "property": "Mössbauer parameters", "of": {"nucleus": "197Au"}, "method": {"name": "r²SCAN", "program": "dft", "known_error": "Those of linear gold(I) were 11 to 38% too small, and those of square-planar gold(III) up to 1.9 mm/s off, most of all where the measured one is near zero."}, "notes": ["Spin–orbit coupling is left out, which can move the gradients at and beside Au and Sb. In our tests it moved some heavy elements' by next to nothing, and Bi's in Bi₂Se₃ by over half.", "The line was fitted to shifts from −1.47 to +2.45 mm/s, so one outside that range may be further off."], "values": {"sites": {"Au": {"isomer_shift_mm_per_s": null, "quadrupole_splitting_mm_per_s": -1.99, "Vzz_1e21_V_per_m2": -17.5, "asymmetry": 0.66, "Vzz_axis": "at right angles to c"}}}, "structure": {"cell": {"a": 8.073, "c": 13.053}, "sites": [["Y", "4c", 0, 0, 0], ["Y", "16l", 0.1561, 0.6561, 0.1417], ["Au", "8h", 0.3632, 0.8632, 0], ["Sb", "4a", 0, 0, 0.25]], "relaxed_in": "r²SCAN", "starting_structure": "a calculated one, made by putting other elements into a structure from the Materials Project or the Crystallography Open Database and relaxing it with the learned potential PET-OMat"}, "ground_state": {"method": "r²SCAN", "program": "dft", "energy_above_hull_meV_per_atom": 7, "magnetic_order": "none"}, "notes_on_the_results": {"notes": ["The parameters are for atoms at rest. Velocities are for the γ ray of 77.3 keV. The splitting has the sign of eQVzz, for the ground level's tabulated quadrupole moment Q of +547 mb (Stone, IAEA, INDC(NDS)-0833, 2021).", "At Au the isomer shift comes out as +6.64 mm/s.", "By Löwdin's projections in the DFT code, Au's d orbitals hold 9.52 electrons, and dxy + dx²−y² − (dxz + dyz)/2 − dz² is +0.02, with z along the axis of Vzz. These counts move charge from anions to cations, so they compare only between sites with like neighbours, and to about 0.03 electron. A positive imbalance makes Vzz more positive, but uneven p orbitals, which aren't counted, often outweigh it.", "The isomer shift is against a source in Pt, from the density at the nucleus by a straight line that is fitted to the measured shifts of 12 sites. It misses those by nearly a fifth of their range, so the shift isn't given as a value."]}, "run_times": {"this_property": ["r²SCAN single point with electric field gradients (16 atoms, 432 k-points): 51 s on 4 vCPUs (Intel Xeon).", "r²SCAN single point with electric field gradients on a coarser k-mesh as a check (16 atoms, 200 k-points): 48 s on 4 vCPUs (Intel Xeon).", "r²SCAN single point (16 atoms, 200 k-points): 44 s on 4 vCPUs (Intel Xeon).", "Together these used 9.5 vCPU-minutes."]}}